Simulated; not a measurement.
{"formula": "NaWSbO6", "space_group": "Imma", "property": "Bader charges", "method": {"name": "r²SCAN, with Bader's analysis of the density", "program": "our DFT code", "known_error": "In our tests on over 100 crystals, our DFT code's and VASP's mean charges of an element differed by 0.01 e in the median, and by about 0.3 e at most, in perchlorates, where our DFT code's match a calculation with all the electrons."}, "notes": ["Sites are numbered by element in the order of the structure's list, and are given only where an element's atoms differ by 0.05 e or more.", "A Bader charge is not an oxidation state: in a salt it's usually smaller, and in an alloy it also counts how the atoms share the space.", "Our own script averages the atoms' charges, and gives any maximum of the density on a bond between two like atoms of a non-metal or metalloid to those atoms.", "The values leave out spin–orbit coupling.", "The remaining notes are on the crystal's structure and ground state.", "In a wide-gap oxide of Ti, V, Nb, Ta, Mo or W, the gap in r²SCAN is typically 0 to 15% below the measured edge of absorption, by our tests.", "With spin–orbit coupling a gap in r²SCAN is usually too narrow, so it needn't be nearer the real one than the gap without."], "structure": {"cell": {"a": 7.185, "b": 7.312, "c": 10.272}, "sites": [["Na", "4a", 0, 0, 0], ["W", "4b", 0, 0, 0.5], ["Sb", "4c", 0.25, 0.25, 0.25], ["O", "4e", 0, 0.25, 0.1707], ["O", "4e", 0, 0.25, 0.5542], ["O", "16j", 0.1899, 0.0581, 0.3779]], "relaxed_in": "r²SCAN", "starting_structure": "a calculated one from the Materials Project"}, "values": {"mean_charges_e": {"Na": 0.92, "W": 3.22, "Sb": 3.15, "O": -1.21}, "charges_of_unlike_sites_e": {"O1": -1.32, "O2": -1.12, "O3": -1.21}, "mean_basin_volumes_Å3": {"Na": 9.8, "W": 8.5, "Sb": 8.7, "O": 15.2}}, "ground_state": {"method": "r²SCAN", "program": "our DFT code", "energy_above_hull_meV_per_atom": 22, "magnetic_order": "none"}, "notes_on_the_results": {"notes": ["The basins leave out 12% of the cell, where the density is under 0.001 electrons per bohr³."]}, "run_times": {"this_property": ["Our DFT code, r²SCAN single point with Bader charges (18 atoms, 144 k-points): 44 s on 4 vCPUs (Intel Xeon)."]}}